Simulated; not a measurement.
{"formula": "Sc3CuN", "space_group": "Pm-3m", "property": "a calculation that gave no result", "of": {"calculation": "magnetocrystalline anisotropy", "settings": {"functional": "r2SCAN", "self-consistent": false}}, "method": {"name": "magnetocrystalline anisotropy, for the crystal as relaxed in r²SCAN", "program": "dft"}, "caution": "The crystal's structure or ground state is in some doubt; see the notes after the results.", "structure": {"cell": {"a": 4.365}, "sites": [["Sc", "3c", 0, 0.5, 0.5], ["Cu", "1a", 0, 0, 0], ["N", "1b", 0.5, 0.5, 0.5]], "relaxed_in": "r²SCAN", "starting_structure": "a calculated one from the Alexandria database"}, "ground_state": {"method": "r²SCAN", "program": "dft", "energy_above_hull_meV_per_atom": 80, "magnetic_order": "ferromagnetic"}, "notes_on_the_results": {"notes": ["No orbital moments are given, since the spins' response to spin–orbit coupling could not be solved. By its cubic symmetry the crystal has no anisotropy of second order.", "The remaining notes are on the crystal's structure and ground state.", "Another structure of this formula, one from OQMD in space group Imma, lies 79 meV per atom below the crystal.", "DFT often gives a metal weak moments that the real one lacks, so this one's may not be real."]}, "run_times": {"this_calculation": ["r²SCAN single point with force-theorem magnetic anisotropy, stopped by an error (5 atoms, 500 k-points, spin-polarised): 5 s on 16 vCPUs (AMD EPYC)."]}}